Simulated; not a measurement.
{"formula": "MnPd8Sb2", "space_group": "Imm2", "property": "altermagnetism and spin splitting", "method": {"name": "r²SCAN", "program": "dft", "known_error": "Its classing of a given order agreed with a second analysis for all 137 antiferromagnets in our tests, so it is as sure as the calculated order and structure."}, "notes": ["The values leave out spin–orbit coupling.", "The remaining notes are on the crystal's structure and ground state.", "r²SCAN can give a metal moments that are too large, or that the real one lacks, and can choose the wrong order."], "values": {"is_altermagnet": false, "largest_spin_moment_within_a_sphere_μB": 4.29}, "structure": {"cell": {"a": 4.372, "b": 12.868, "c": 6.419}, "sites": [["Mn", "2a", 0, 0, 0], ["Pd", "2a", 0, 0, 0.4158], ["Pd", "2b", 0, 0.5, 0.204], ["Pd", "4d", 0, 0.157, 0.7262], ["Pd", "4d", 0, 0.1992, 0.2274], ["Pd", "4d", 0, 0.3658, 0.515], ["Sb", "4d", 0, 0.3476, 0.9397]], "relaxed_in": "r²SCAN", "starting_structure": "a calculated one from the Alexandria database"}, "ground_state": {"method": "r²SCAN", "program": "dft", "energy_above_hull_meV_per_atom": 66, "magnetic_order": "antiferromagnetic"}, "notes_on_the_results": {"notes": ["In the calculated order, spins are opposed in all of the Mn–Mn pairs at 4.37 Å. The real crystal's pattern can be another.", "It isn't an altermagnet, since a translation takes one spin's atoms to the other's, which makes the two spins' bands the same at every k-point. None of the orders that were searched is one."]}}